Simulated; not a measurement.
{"film": "IrAl", "face": "IrAl(110)", "precursor": "Ir(Me-amd)(CO)2", "co_reactants": ["Al(CH3)3", "H2"], "abbreviations": {"HMe-amd": "N,N'-dimethylacetamidine, C4H10N2", "Me-amd": "N,N'-dimethylacetamidinate, C4H9N2"}, "about": "A calculated cycle of thermal atomic layer deposition (ALD), in growth on one face of the film itself, so it says nothing of nucleation on another material. Its values are calculated, and use a measurement only where they say so. The precursor and the process may never have been tried, and volatility wasn't calculated. * marks an adsorbed species, (g) a gas and (s) a solid. Formulas show which atoms are joined, and no multiple bonds.", "caveat": "In rev-vdW-DF2's tests of this slab with Cl, CO and an adatom, a finer k-mesh than the energies' moved an energy of adsorption by up to 0.04 eV (2.2%), a wider cell (where the site was the same) by 0.02 eV (1.0%), and more held layers by 0.08 eV (4.1%), where the percentages are of those energies' mean size.", "series": ["Thermal ALD on IrAl(110) with Al(CH3)3 and then H2, in which the metal's precursor changes", "Thermal ALD on IrAl(110) from Ir(Me-amd)(CO)2, in which the co-reactant changes", "Thermal ALD from Ir(Me-amd)(CO)2 and Al(CH3)3 and then H2, in which the film or its face changes"], "conditions": "Ir(Me-amd)(CO)2 at 10 Pa for 2 s, then Al(CH3)3 at 100 Pa for 10 s, then H2 at 100 Pa for 10 s, each followed by 5 s in vacuum. Single Al(CH3)3 units are in equilibrium with larger molecules, which are taken to land as such units with no barrier.", "method": {"slab": "The slab was cut from the crystal at rev-vdW-DF2's lattice (a = 3.006 Å), and is 6.5 Å thick, with its lowest 50% of atoms held and Al and Ir outermost. In rev-vdW-DF2 it had the lowest surface energy, by only 1 to 3%, of 8 endings of 5 low-index faces that aren't polar, each in its smallest cell, at chemical potentials midway between those of the film's equilibria with its two neighbouring solids.", "dft": "Plane-wave PAW DFT in our DFT code. Each adsorbed fragment and each step was calculated alone on a slab about 11 to 14 Å wide. Learned potentials proposed poses and paths, and rev-vdW-DF2 gave the structures and the adsorbates' harmonic vibrations. r²SCAN+rVV10, optB88-vdW and RPBE are single points on those. optB88-vdW is close kin to rev-vdW-DF2, so their agreement shows little. RPBE has no dispersion, and can leave a molecule unbound on those structures, which acts as a false barrier to its landing, so its kinetics means little for bulky precursors.", "network": "The steps were listed by rule: the loss of each ligand, the scissions of small fragments, chosen transfers of H and of ligands, and the ways to volatile products. A step outside that list may be faster. A metal complex or silane that any of our cycles doses is taken only in the pose in which it lands, even where a step makes it on the face. Some have a form that is lower by 0.2 to about 2 eV, so such a step can be far too slow. A larger ligand breaks down only by the one or two routes that a rough search with the learned potential PET-MAD found easiest, and takes H in one order. That choice matters: for one Ru precursor, adding other cycles' carbon fragments cut the growth 7 to 600 times, and the precursor's own deposition thousands of times. The co-reactant by itself runs on all this cycle's steps, which depend on the precursor's ligands, so its own deposit, and whether growth counts as self-limited, can differ greatly between cycles on one face.", "rates": "Harmonic transition-state theory, on the adsorbates' own modes less a saddle's lowest, with those under 50 cm⁻¹ raised to that, and ideal gases with their full entropy. There's no tunnelling, and equivalent paths count once. Diffusion and a molecule's landing in its adsorbed state are assumed to have no barrier. An atom joins or leaves a solid, with no barrier, as a bare adatom. On a flat face a lone one usually lies well above the solid, so the last ligand may leave more easily at a real step or island. A metal atom can also do so with one of the face's O, as at a kink, and in a further run with one halogen. Either can give etching, which may or may not be real. Where DFT's layers of a compound film's own elements, or of Al or Zn, gather into islands, atoms also pass straight between those and the solids, which can speed etching as well as growth, though a step's values are a lone adatom's. Other atoms first have to leave theirs.", "simulation": "Our own mean-field rate equations, with 15 sites a nm² and nothing fitted to measurements, ran from the clean face for up to 100 cycles. Residues can go on building up for thousands, so even a growth that isn't marked as still changing may later fall, or stop. By-products never return, one with a metal, Si or B but no C or H leaves no faster than its vapour pressure in that functional allows (where it isn't also a reactant, and the calculated solids and 100 Pa of O2 can make it up; RPBE's is often many powers of ten above the others', and can give false etching), and the face keeps its structure. In a cycle, residues stay on top and block the face, and a solid that their chemical potentials favour is only noted. The precursor was also run by itself, on the steps that all its cycles on this face share, and once more with its metal's carbides, nitrides, oxides and phosphides free to grow and one atomic layer of the film within reach. Any carbon of its own can also become graphite, with no barrier, in a third such run, and in no other. In those three its own O, and its N except on a nitride, are crowded as its other fragments are. No other solid has a surface of its own, so the model can miss the growth of an oxide that ends a real window. The cycles ended sooner only where they repeated exactly, or were very slow to integrate. Any others are marked as still changing if their deposit varied by over 5% plus 0.005 atoms a nm² in the last 30, unless they swing. A swing's mean can depend on the time steps. The metal and each calculated compound of the film's two elements can grow, with no barrier to nucleation or to mixing, though a bare metal atom reaches a compound only through its pure solid, and one atomic layer of the earlier film can react in each cycle, or in the whole of a reactant's run by itself. Many windows rest on that depth. Bare foreign adatoms that are under 1e-20 a site name no solid, unless the face also holds islands of them, or bare carbon chains.", "crowding": "A fragment's binding weakens as in DFT's layers of it, or of one with the same two or more atoms other than H, and steeply beyond the densest, which a small cell can make too sharp for a large ligand. Any other, and NH3, is raised by the layer's spreading pressure times its van der Waals footprint, and if it's volatile by at most its binding. Any attraction in DFT's layers is left out, unless single atoms gather into islands. A gas with a calculated vapour pressure counts as volatile above 1e-4 Pa, a sharp switch that can itself start or stop the growth. Only this cycle's own layers lend their curves, so another cycle on this face may crowd the same fragment differently. A molecule that may lie on top of the layer takes almost no room, so one that evaporates slowly can pile up past a layer. A metal complex's saddle is raised as its reactants are, and any other by the mean of its two sides. There are no hydrogen bonds between unlike species, so NH3 and H2O are hindered too much. In 5678 of our rev-vdW-DF2 calculations of a fragment or a saddle in a layer of another, made after this rule was chosen, the mean rise was 0.52 eV, and 0.80 eV by this rule, whose mean error was 0.50 eV (77% of the rises' mean size). 40% of those layers were of O, CO, Cl or F, and 75% on pure metals. A full layer can jam, since a step's products need their whole size in it, which can give a false lack of growth. Growth can be very sensitive to those sizes: making one residue 7% smaller cut one cycle's a hundredfold, and giving fragments that differ only in H their own sizes, in place of one, moved some onsets by over 200 K, in several functionals alike. The model also assumes that H crowds only H, that bare metal atoms crowd only each other, that a co-reactant's own O, N, halogen, Si, B, Al or Zn species crowd only each other (but for O beside a halide or oxide precursor), and that all the rest crowd each other. In DFT's layers those groups do crowd each other. The assumption stands in for a real layer's defects and for reactions on top of it, so the groups' amounts can add up to more than a real face holds. One further run has a single group. Where a layer was calculated in two cells, and its lone fragment binds more strongly in the wider one than in the narrower, that gain is left out, as is any smaller repulsion."}, "checks_against_measurements": ["This model missed our pass mark against published processes (70% of each outcome right, and temperatures within 50 K, better than guessing their median and 75% in order). So did an earlier version, whose cases guided its changes. It ran at its own doses, on flat faces, and is fitted to no case, but wasn't built blind to any. Growth counted, self-limited or not, at any temperature that the paper tried, unless one foreign solid stayed favoured. The figures are rev-vdW-DF2's. Its new cases are too few for a pass. Of 6 processes that grew the metal, it grew it in 3, but all of those are just old cases with one more dose. In 6 that grew an oxide or a nitride, it grew no metal, but nothing else either. For 7 precursors, its temperatures of decomposition were a mean 219 K from the published ones (42% of the absolute temperature; +162 K with its sign), or 120 K (23%; +40 K) if their carbon can become graphite, against 85 K for guessing their median. Many of the published ones are only upper bounds, and one is disputed. On the old cases, which are no test of the changes, it grew the metal in 19 of the 24 that did (RPBE in 4, and rev-vdW-DF2 in 2 if every adsorbate crowds every other), and wrongly in 3 of the 11 that didn't. It was off by 78 K (16%; +58 K) in 18 lowest reported temperatures of growth, against 47 K for guessing, and by 267 K (50%; +255 K) in 8 of decomposition, or 126 K (24%; +37 K) with graphite, against 86 K. Temperatures outside 50 to 650 °C count as those ends, and without graphite 9 of the 15 precursors didn't decompose below 650 °C. Most of the processes that grew the metal burn the ligands of Ru, Rh or Ir, and none confirms the model's growth from a chloride, or of a silicide or an aluminide.", "Against the tabulated enthalpies of 26 whole reactions of 12 precursors (halides, carbonyls and RuO₄), for each molecule of precursor, the mean absolute error was 1.57 eV (47% of the mean size) in rev-vdW-DF2, 1.59 (47%) in r²SCAN+rVV10, 1.94 (57%) in optB88-vdW and 1.76 (52%) in RPBE. Every one was too far uphill in every method, so the methods' spread doesn't show this error. VASP repeated three of them in all but RPBE, and was a further 0.05 to 0.36 eV uphill (2% to 13% of the error). In rev-vdW-DF2, 93 differences between them of over 0.3 eV (5.1 on average) were 15% off, and 95% had the right sign. So rev-vdW-DF2 missed our pass mark (0.5 eV and 15%). For 3 that burn two precursors' ligands, the mean absolute error was 5.53 eV (8.9% of the mean size) in rev-vdW-DF2, 4.46 (7.1%) in r²SCAN+rVV10, 5.67 (9.1%) in optB88-vdW and 4.88 (7.8%) in RPBE. So rev-vdW-DF2 missed our pass mark (the same).", "Against 15 barriers of small molecules on Ru, Rh, Ir and NiAl, derived from measurements (three are those of functionals that match molecular beams, one of them RPBE), the mean absolute error was 0.41 eV (46% of the mean size) in rev-vdW-DF2, 0.50 (55%) in r²SCAN+rVV10, 0.35 (39%) in optB88-vdW and 0.16 (18%) in RPBE. On average rev-vdW-DF2 put the 7 from the gas 0.56 eV (77%) too low, the 5 splittings on the surface 0.29 eV (31%) too low and the 3 recombinations 0.28 eV (22%) too high. In rev-vdW-DF2, 29 differences between them of over 0.2 eV (0.87 on average) were 58% off, and 86% had the right sign. So rev-vdW-DF2 missed our pass mark (0.2 eV and 25%, with differences under 50% off and 85% right in sign). RPBE met it. Trends between faces are barely tested. No measured case had a halogen, a precursor or a large ligand, or was on Mo or a silicide.", "Against 9 binding energies of H, O and small molecules on Ru, Rh and Ir, derived from measurements, the mean absolute error was 0.33 eV (29% of the mean size) in rev-vdW-DF2, 0.49 (43%) in r²SCAN+rVV10, 0.33 (29%) in optB88-vdW and 0.29 (25%) in RPBE. In rev-vdW-DF2, all of them were too strong. RPBE's error is mostly that of NH₃ and two alkanes, which it binds too weakly or not at all. In rev-vdW-DF2, 7 differences between them of over 0.2 eV (0.61 on average) were 25% off, and 100% had the right sign. So rev-vdW-DF2 missed our pass mark (0.2 eV and 25%, with differences under 50% off and 85% right in sign). Trends between faces are barely tested. No measured case had a halogen, a precursor or a large ligand, or was on Mo or a compound."], "this_network": {"fragments": 82, "steps": {"with a saddle": 131, "with no saddle on their lowest proposed path": 1, "with an estimated top": 2}, "layers": 20}, "how_steps_are_given": "Each functional's list is the reaction energy and the barrier (electronic, in eV), and log10 of the rate constant per second at 200, 300 and 400 °C. All are for the bare face, and count from reactants that lie apart, so crowding changes them. A rate is the constant times each reactant's coverage, and a landing's is for one site at its dose's pressure. The bonds and the prefactor are rev-vdW-DF2's, and the prefactor goes with the electronic barrier at 300 °C. The lists of fastest steps rank only scissions, chosen transfers and desorption, and not additions or most other reverse steps, which may be faster.", "cycle": {"simulation": "rev-vdW-DF2's at 125 °C", "outcome": "unlimited growth, off the film's composition, with solid C favoured", "its last cycle's balance for each Ir atom, to two figures, without traces but with side reactions, which an endless supply of gas can make huge": "Ir(Me-amd)(CO)2(g) → Ir(s) + 0.99 CH3NC(CH3)NCH2(g) + 2 CO(g) + 0.5 H2(g)", "doubt": "For its gases to leave at 125 °C, the model's crowding has to weaken their binding: CH3NC(CH3)NCH2's by at least 1.2 eV. On a real face they may stay, or react in another way.", "route": "One closed route along that cycle's net flows, for one unit of Ir. Others run beside it, so its net reaction needn't be the balance. On balance this route takes up no Al(CH3)3 and H2.", "net": {"reaction": "Ir(Me-amd)(CO)2(g) → Ir(s) + CH3NC(CH3)NCH2(g) + 2 CO(g) + 1/2 H2(g)", "electronic energy, and free energy at 200, 300 and 400 °C with each gas at 1 bar, in eV": {"rev-vdW-DF2": [2.55, 0.64, 0.3, -0.04], "r²SCAN+rVV10": [2.72, 0.8, 0.46, 0.12], "optB88-vdW": [2.55, 0.63, 0.29, -0.05], "RPBE": [2.53, 0.61, 0.27, -0.07]}, "agreement": "The functionals agree on the sign at 300 °C, where they differ by up to 0.19 eV, or 58% of its mean size.", "by_other_methods": {"about": "Enthalpy at 298 K, partly from measurement. The gases and the solid's free atoms are in each method, in Gaussians, with rev-vdW-DF2's vibrations. The atoms condense by their elements' measured enthalpies of sublimation (CRC Handbook, 2000), and a compound forms from its elements in rev-vdW-DF2. It has no spin–orbit coupling, whose lowering of a heavy atom would put deposition further downhill. No rate or simulation uses it. Against the tabulated enthalpies of 12 reductions of gaseous halides and oxides by H₂, the mean absolute error was 0.46 eV (20% of the mean size) in ωB97M-V, 0.55 (23%) in ωB97M(2) and 0.35 (15%) in CCSD(T). So ωB97M-V missed our pass mark (0.5 eV and 15%). On the 26 reactions by which the slabs' methods were checked, the mean absolute error was 0.72 eV (21% of the mean size) in ωB97M-V, 0.85 (25%) in ωB97M(2) and 0.32 (9.4%) in CCSD(T). On the 3 that burn ligands, the mean absolute error was 1.68 eV (2.7% of the mean size) in ωB97M-V, 1.68 (2.7%) in ωB97M(2) and 0.32 (2.1%) in CCSD(T) (on the 1 that gave a value). No scored case had Rh or Ir.", "enthalpy_at_25_°C_eV": {"CCSD(T)": 2.01, "ωB97M-V": 1.7, "ωB97M(2)": 2.52}}}, "doses": [{"dose": "Ir(Me-amd)(CO)2", "sum": "Ir(Me-amd)(CO)2(g) → Ir(s) + CH3NC(CH3)NCH2(g) + 2 CO(g) + 1/2 H2(g)", "steps": [{"step": "Ir(Me-amd)(CO)2(g) → Ir(Me-amd)(CO)2*", "rev-vdW-DF2": [-3.05, 0.0, 3.6, 3.6, 3.6], "r²SCAN+rVV10": [-3.48, 0.0, 3.6, 3.6, 3.6], "optB88-vdW": [-3.04, 0.0, 3.6, 3.6, 3.6], "RPBE": [-0.93, 0.0, 3.6, 3.2, 2.2]}, {"step": "Ir(Me-amd)(CO)2* → Ir(CH3NC(CH3)NCH2)(CO)2* + H*", "rev-vdW-DF2": [-0.12, 0.65, 8.5, 9.4, 10.1], "r²SCAN+rVV10": [-0.2, 0.59, 9.2, 10.0, 10.6], "optB88-vdW": [0.03, 0.8, 6.9, 8.2, 9.0], "RPBE": [-0.15, 0.54, 9.7, 10.4, 11.0], "bonds_at_the_saddle": "C–H 1.79 Å", "log10_prefactor": 15.2}, {"step": "Ir(CH3NC(CH3)NCH2)(CO)2* → Ir(CO)2* + CH3NC(CH3)NCH2*", "rev-vdW-DF2": [-0.66, 0.48, 7.3, 8.2, 8.8], "r²SCAN+rVV10": [-0.68, 0.56, 6.5, 7.5, 8.2], "optB88-vdW": [-0.78, 0.45, 7.7, 8.5, 9.1], "RPBE": [-0.76, 0.68, 5.2, 6.5, 7.4], "bonds_at_the_saddle": "Ir–N 2.79 Å", "log10_prefactor": 12.4}, {"step": "CH3NC(CH3)NCH2* → CH3NC(CH3)NCH2(g)", "rev-vdW-DF2": [2.9, 2.9, -10.4, -5.2, -1.6], "r²SCAN+rVV10": [3.21, 3.21, -13.7, -7.9, -3.9], "optB88-vdW": [2.87, 2.87, -10.2, -5.0, -1.4], "RPBE": [1.44, 1.44, 5.1, 7.6, 9.3], "log10_prefactor": 20.3}, {"step": "Ir(CO)2* → Ir(CO)* + CO*", "rev-vdW-DF2": [0.03, 0.57, 6.6, 7.6, 8.3], "r²SCAN+rVV10": [0.0, 0.54, 6.9, 7.8, 8.5], "optB88-vdW": [0.04, 0.63, 5.9, 7.1, 7.8], "RPBE": [0.02, 0.74, 4.8, 6.1, 7.0], "bonds_at_the_saddle": "Ir–C 2.59 Å", "log10_prefactor": 12.6}, {"step": "Ir(CO)* → Ir* + CO*", "rev-vdW-DF2": [0.16, 0.66, 5.6, 6.8, 7.7], "r²SCAN+rVV10": [0.14, 0.62, 6.0, 7.2, 8.0], "optB88-vdW": [0.18, 0.73, 4.9, 6.2, 7.2], "RPBE": [0.21, 0.85, 3.6, 5.1, 6.2], "bonds_at_the_saddle": "Ir–C 2.38 Å", "log10_prefactor": 12.6}, {"step": "CO* → CO(g)", "times": "2", "rev-vdW-DF2": [2.19, 2.19, -6.7, -2.8, -0.1], "r²SCAN+rVV10": [2.42, 2.42, -9.0, -4.7, -1.7], "optB88-vdW": [2.11, 2.11, -5.8, -2.0, 0.6], "RPBE": [1.85, 1.85, -3.1, 0.2, 2.5], "log10_prefactor": 16.5}, {"step": "2 H* → H2*, with no saddle by assumption", "times": "1/2", "note": "Many starts of H2* fell apart as they relaxed on the learned potential PET-MAD, so the simulation lets it split and rejoin with no saddle, beside any path that has one. DFT didn't test that.", "reaction_energy_eV": {"rev-vdW-DF2": 1.2, "r²SCAN+rVV10": 1.43, "optB88-vdW": 1.09, "RPBE": 1.04}}, {"step": "H2* → H2(g)", "times": "1/2", "rev-vdW-DF2": [0.04, 0.04, 11.7, 11.6, 11.5], "r²SCAN+rVV10": [0.04, 0.04, 11.7, 11.6, 11.5], "optB88-vdW": [0.06, 0.06, 11.5, 11.5, 11.4], "RPBE": [-0.01, 0.0, 12.2, 12.0, 11.9], "log10_prefactor": 11.9}, {"step": "Ir* → Ir(s)", "reaction_energy_eV": {"rev-vdW-DF2": -1.71, "r²SCAN+rVV10": -1.82, "optB88-vdW": -1.55, "RPBE": -1.53}}]}]}, "competing_reactions": {"fastest_steps_of_each_reactant_and_ligand": {"Ir(Me-amd)(CO)2*": [{"step": "Ir(Me-amd)(CO)2* → Ir(CO)2* + Me-amd*", "rev-vdW-DF2": [-0.37, 0.19, 10.6, 10.9, 11.2], "r²SCAN+rVV10": [-0.43, 0.18, 10.8, 11.1, 11.3], "optB88-vdW": [-0.33, 0.25, 9.9, 10.4, 10.7], "RPBE": [-0.66, 0.18, 10.7, 11.0, 11.3], "bonds_at_the_saddle": "Ir–N 2.62 Å", "log10_prefactor": 12.6}, {"step": "Ir(Me-amd)(CO)2* → Ir(Me-amd)(CO)* + CO*", "rev-vdW-DF2": [-0.78, 0.4, 9.9, 10.6, 11.1], "r²SCAN+rVV10": [-0.95, 0.37, 10.2, 10.9, 11.3], "optB88-vdW": [-0.71, 0.44, 9.5, 10.2, 10.8], "RPBE": [-0.84, 0.01, 13.0, 13.1, 13.1], "bonds_at_the_saddle": "Ir–C 2.87 Å", "log10_prefactor": 14.1}, {"step": "Ir(Me-amd)(CO)2* → Ir(CH3NC(CH3)NCH2)(CO)2* + H*", "values": "as above"}, {"step": "Ir(Me-amd)(CO)2* → Ir(Me-amd)(CO)2(g)", "rev-vdW-DF2": [3.05, 3.05, -10.7, -5.2, -1.3], "r²SCAN+rVV10": [3.48, 3.48, -15.3, -9.0, -4.6], "optB88-vdW": [3.04, 3.04, -10.6, -5.1, -1.3], "RPBE": [0.93, 0.93, 11.9, 13.1, 13.1], "log10_prefactor": 21.6}], "Al(CH3)3*": [{"step": "Al(CH3)3* → Al(CH3)2* + CH3*", "note": "Its lowest proposed path had no saddle. Any further barrier is the height of a pose on that path over the lowest one.", "rev-vdW-DF2": [-0.26, 0.0, 13.0, 13.1, 13.1], "r²SCAN+rVV10": [-0.34, 0.0, 13.0, 13.1, 13.1], "optB88-vdW": [-0.17, 0.0, 13.0, 13.1, 13.1], "RPBE": [-0.28, 0.0, 13.0, 13.1, 13.1], "log10_prefactor": 13.1}, {"step": "Al(CH3)3* → Al(CH3)3(g)", "rev-vdW-DF2": [1.81, 1.81, -1.0, 2.1, 4.3], "r²SCAN+rVV10": [2.07, 2.07, -3.7, -0.1, 2.4], "optB88-vdW": [1.77, 1.77, -0.5, 2.5, 4.7], "RPBE": [0.77, 0.77, 10.0, 11.3, 12.1], "log10_prefactor": 18.1}], "H2*": [{"step": "H2* → 2 H*, with no saddle by assumption", "note": "Many starts of H2* fell apart as they relaxed on the learned potential PET-MAD, so the simulation lets it split and rejoin with no saddle, beside any path that has one. DFT didn't test that.", "reaction_energy_eV": {"rev-vdW-DF2": -1.2, "r²SCAN+rVV10": -1.43, "optB88-vdW": -1.09, "RPBE": -1.04}}, {"step": "H2* → H2(g)", "values": "as above"}, {"step": "H2* → 2 H*", "rev-vdW-DF2": [-1.2, 0.11, 10.2, 10.4, 10.5], "r²SCAN+rVV10": [-1.43, 0.03, 11.0, 11.0, 11.1], "optB88-vdW": [-1.09, 0.13, 10.0, 10.2, 10.3], "RPBE": [-1.04, 0.21, 9.1, 9.5, 9.8], "bonds_at_the_saddle": "H–H 0.77 Å", "log10_prefactor": 11.3}], "Me-amd*": [{"step": "Me-amd* → CH3NC(CH3)NCH2* + H*", "rev-vdW-DF2": [-0.42, 0.67, 7.1, 8.1, 8.8], "r²SCAN+rVV10": [-0.45, 0.64, 7.3, 8.3, 9.0], "optB88-vdW": [-0.41, 0.69, 6.8, 7.9, 8.6], "RPBE": [-0.24, 0.83, 5.4, 6.7, 7.6], "bonds_at_the_saddle": "C–H 1.40 Å", "log10_prefactor": 14.0}], "CO*": [{"step": "CO* → CO(g)", "values": "as above"}, {"step": "CO* → C* + O*", "rev-vdW-DF2": [1.5, 2.81, -17.1, -12.0, -8.4], "r²SCAN+rVV10": [1.54, 3.0, -19.1, -13.7, -9.8], "optB88-vdW": [1.4, 2.82, -17.2, -12.1, -8.5], "RPBE": [2.09, 3.19, -21.1, -15.4, -11.3], "bonds_at_the_saddle": "C–O 1.79 Å", "log10_prefactor": 12.7}], "CH3*": [{"step": "CH3* → CH2* + H*", "rev-vdW-DF2": [-0.05, 0.48, 8.1, 8.8, 9.3], "r²SCAN+rVV10": [-0.17, 0.39, 9.1, 9.6, 10.0], "optB88-vdW": [0.07, 0.62, 6.6, 7.6, 8.2], "RPBE": [0.08, 0.59, 7.0, 7.8, 8.5], "bonds_at_the_saddle": "C–H 1.55 Å", "log10_prefactor": 13.0}, {"step": "CH3* → CH3(g)", "rev-vdW-DF2": [2.04, 2.04, -4.9, -1.3, 1.1], "r²SCAN+rVV10": [1.93, 1.93, -3.6, -0.3, 2.0], "optB88-vdW": [1.99, 1.99, -4.3, -0.9, 1.5], "RPBE": [1.58, 1.58, 0.1, 2.8, 4.6], "log10_prefactor": 16.6}]}, "the_precursor_alone": {"about": "One dose and purge of the precursor on the clean face at 400 °C, in rev-vdW-DF2's simulation.", "gases_given_off_less_taken_up_per_nm2": {"CO(g)": 6500, "Ir(Me-amd)(CO)2(g)": -3200, "CH3NC(CH3)NCH2(g)": 3200, "H2(g)": 1700, "HCN(g)": 94, "C2H2(g)": 42, "HMe-amd(g)": 0.3}, "left_on_each_nm2": {"C2*": 5.1, "Al(Me-amd)*": 2.6, "CN*": 0.82, "Ir*": 0.068}, "one_of_its_routes": "Ir(Me-amd)(CO)2(g) → Ir(s) + CH3NC(CH3)NCH2(g) + 2 CO(g) + 1/2 H2(g)", "steps": [{"step": "Ir(Me-amd)(CO)2(g) → Ir(Me-amd)(CO)2*", "values": "as above"}, {"step": "Ir(Me-amd)(CO)2* → Ir(Me-amd)(CO)* + CO*", "values": "as above"}, {"step": "Ir(Me-amd)(CO)* → Ir(CO)* + Me-amd*", "rev-vdW-DF2": [0.44, 0.5, 7.7, 8.6, 9.2], "r²SCAN+rVV10": [0.51, 0.55, 7.2, 8.2, 8.9], "optB88-vdW": [0.42, 0.47, 8.0, 8.9, 9.5], "RPBE": [0.2, 0.45, 8.1, 9.0, 9.6], "bonds_at_the_saddle": "Ir–N 2.89 Å", "log10_prefactor": 13.0}, {"step": "Me-amd* → CH3NC(CH3)NCH2* + H*", "values": "as above"}, {"step": "CH3NC(CH3)NCH2* → CH3NC(CH3)NCH2(g)", "values": "as above"}, {"step": "Ir(CO)* → Ir* + CO*", "values": "as above"}, {"step": "CO* → CO(g)", "times": "2", "values": "as above"}, {"step": "2 H* → H2*, with no saddle by assumption", "times": "1/2", "values": "as above"}, {"step": "H2* → H2(g)", "times": "1/2", "values": "as above"}, {"step": "Ir* → Ir(s)", "values": "as above"}]}, "by_thermodynamics": {"about": "Each reactant's most favourable overall reaction by itself or with the film, whatever its rate, among the calculated solids and this network's gases, by rev-vdW-DF2's free energy at 300 °C.", "Ir(Me-amd)(CO)2": {"reaction": "10/3 IrAl(s) + Ir(Me-amd)(CO)2(g) → 2/3 Al2O3(s) + 2 AlN(s) + 13/3 Ir(s) + 15/4 C(s) + 9/4 CH4(g)", "electronic energy, and free energy at 200, 300 and 400 °C with each gas at 1 bar, in eV": {"rev-vdW-DF2": [-9.59, -9.57, -9.53, -9.49], "r²SCAN+rVV10": [-10.18, -10.16, -10.12, -10.07], "optB88-vdW": [-10.24, -10.21, -10.17, -10.13], "RPBE": [-6.48, -6.45, -6.41, -6.37]}, "agreement": "The functionals agree on the sign at 300 °C, where they differ by up to 3.76 eV, or 42% of its mean size."}, "Al(CH3)3": {"reaction": "1/2 IrAl(s) + Al(CH3)3(g) → 1/2 IrAl3(s) + 3/4 C(s) + 9/4 CH4(g)", "electronic energy, and free energy at 200, 300 and 400 °C with each gas at 1 bar, in eV": {"rev-vdW-DF2": [-1.64, -1.99, -2.07, -2.14], "r²SCAN+rVV10": [-1.73, -2.08, -2.16, -2.23], "optB88-vdW": [-1.52, -1.87, -1.94, -2.01], "RPBE": [-1.53, -1.87, -1.95, -2.02]}, "agreement": "The functionals agree on the sign at 300 °C, where they differ by up to 0.22 eV, or 11% of its mean size."}, "H2": "none"}, "decomposition_in_the_gas": {"method": "Single points in Gaussian bases in our DFT code, on PBE0-D3(BJ) structures, for the single steps that a search with the learned potential OrbMol-v2 found likeliest. Saddles have transition-state theory's rates, and bonds that break without one a ceiling, from rejoining at every collision. The rates are for 10 Pa of the vapour in 100 Pa of N2, and are forward ones alone, so less is lost where the products rejoin. Surfaces, chains and routes of several steps aren't counted, and can be far faster. Against 5 measured rates of silanes' and aluminium alkyls' eliminations at high pressure, the rates were off by a mean factor of 18.1 in ωB97M-V, 19.8 in PBE0-D3(BJ) and 86.0 in r²SCAN-D4. As free-energy barriers, in ωB97M-V, 8 differences between them of over 0.2 eV (0.68 on average) were 29% off, and 100% had the right sign. So ωB97M-V missed our pass mark (tenfold, with differences under 50% off and 85% right in sign). No transition metal's rate was checked, nor the slowing at low pressure. These rates aren't in the simulation.", "Ir(Me-amd)(CO)2": {"fastest_at_400_°C": "Ir(Me-amd)(CO)2 → Ir(Me-amd)(CO) + CO", "log10 of a ceiling on the calculated channels' forward rate per second at 200, 300 and 400 °C": {"ωB97M-V": [-10.6, -5.5, -1.9], "PBE0-D3(BJ)": [-13.8, -8.2, -4.2], "r²SCAN-D4": [-14.9, -9.1, -5.0], "ωB97M(2)": [-12.5, -7.1, -3.3], "CCSD(T)": [-11.4, -6.2, -2.5]}}, "Al(CH3)3": {"fastest_at_400_°C": "Al(CH3)3 → Al(CH3)2 + CH3", "log10 of a ceiling on the calculated channels' forward rate per second at 200, 300 and 400 °C": {"ωB97M-V": [-21.6, -14.8, -9.9], "PBE0-D3(BJ)": [-18.9, -12.6, -8.1], "r²SCAN-D4": [-17.6, -11.4, -7.1], "ωB97M(2)": [-21.1, -14.3, -9.6], "CCSD(T)": [-20.3, -13.7, -9.0]}}, "H2": {"fastest_at_400_°C": "H2 → 2 H", "log10 of a ceiling on the calculated channels' forward rate per second at 200, 300 and 400 °C": {"ωB97M-V": [-39.8, -31.6, -25.8], "PBE0-D3(BJ)": [-38.0, -30.1, -24.5], "r²SCAN-D4": [-39.4, -31.3, -25.6], "ωB97M(2)": [-39.8, -31.6, -25.8], "CCSD(T)": [-40.2, -31.9, -26.1]}}}}, "simulated_growth": {"about": "Simulated every 25 °C. Growth is the metal's atoms a nm² in the last cycle, and counts from 0.15. It's unlimited, as in chemical vapour deposition, if it's over 30 or if a dose of the precursor by itself still deposits over a quarter as much after 200 to 1,900 s of it, on the shared steps, which lack any traps or routes that this cycle's add. That deposit may then still be changing, by tenfold or more. What one reactant deposits otherwise is named at about that share, and etching is a net loss of the metal. Such rates assume an endless supply of gas. Self-limited growth needn't be saturated, since the cycle may clear the residues that stop a reactant by itself. A window is where growth is self-limited, the metal's share of the deposit is within 9 at.% of the film's, the precursor doesn't go on depositing with its residues, and no foreign solid is named. One is named only if it's favoured at the end of every dose (in unlimited growth, of the precursor's), among the elements and the incomplete set of compounds, nearly all binary, that were calculated. The face also has to hold over one atom a nm² of each of its foreign elements, even if only in whole ligands, so a solid may be favoured within a window too. Of several, the one that gains most for each of its atoms is named, though another may be more stable. Where the cycles swing, and no solid passes that test in all of them, one that passes it in over half of them is named. Wherever growth passed those tests as self-limited, up to five cycles were also run with the precursor's dose 100 times as long, and likewise with that of any co-reactant with Al or Zn. The precursor's part of a deposit is its metal, and that co-reactant's is all the rest. Unless that part was then under 4.5 atoms a nm², or under 7.5 times the usual growth, whole runs followed with the dose 10 and 100 times as long, and one that swings gives its mean. A rise from one length to the next is steep if each usual dose's length adds over 0.15 atoms a nm², and over a quarter of the usual growth. Growth doesn't count as self-limited where that part passes 45 atoms a nm² (80 for the precursor on a metal, with a co-reactant of Si or B, or with one of Al or Zn where the precursor alone deposits under 0.15) with or after a steep rise, even if it then levels off. Where the hundredfold dose gave under 45, but over 13.5 and over 22.5 times the usual growth, a dose 1,000 times as long was run too, which counts only if its own rise is steep. All those runs start from the clean face, which a longer dose can poison sooner, so a rise can be missed. The amounts are given up to 400 °C, and not for the further runs. All four functionals put every checked deposition from a halide, a carbonyl or RuO4 too far uphill, by about half of its enthalpy's mean size, so a lack of growth, or etching, may be false even where they agree.", "doubt": "Any metal from the precursor by itself grows at this compound face's rates, though it would soon cover the face, so such growth may be false. As the precursor lands, a ligand already lets go of much of its hold on the metal, so its binding includes that, and its first barriers aren't those of the whole molecule. Whether a search finds such a form is partly chance, and can make similar precursors' binding differ by over 2 eV. The precursor's carbon has no sink in the model's main runs, so any that stays shuts the face, and limits the growth by assumption. A lack of deposition by the precursor alone, or a window's upper end, is therefore no sign that it's stable. In the other limit, if its carbon can also become graphite with no barrier, which may be too easy, the precursor alone first goes on depositing at 125 °C in rev-vdW-DF2. Only bare C atoms and chains become graphite, so any other fragments can jam the face, and delay that by over 100 K. Growth counts as self-limited at 175 °C in r²SCAN+rVV10, though it's unlimited at a lower temperature. Only thresholds tell the two apart, so it may still rise in step with the dose.", "rev-vdW-DF2": {"outcomes": {"50 to 100 °C": "no growth of IrAl, with solid Al2O3 favoured", "125 to 625 °C": "unlimited growth, off the film's composition, with solid C favoured", "650 °C": "unlimited growth, with solid C favoured"}, "°C": [100, 150, 200, 250, 300, 350, 400], "Ir in a cycle": [0.13, 3.0, 20, 200, 980, 2400, 3200], "Al in a cycle": [0, 0, 0.049, 1.7, 7.3, 21, 140], "Ir from the precursor alone, with no sink for its carbon": [0.029, 1.5, 12, 130, 890, 2400, 3200], "Ir from the precursor alone, if its residues can form solids, and its carbon graphite, with no barrier": [0.029, 1.7, 14, 160, 1200, 4400, 10000], "atoms from Al(CH3)3 alone, in one dose after a long exposure of the clean face": [0, 0, 0, 0.075, 1.4, 14, 110], "C left in broken ligands by its first dose": [0.24, 0.43, 1.4, 8.2, 8.8, 9.5, 11], "at_100_°C_where_the_cycles_give_no_growth": {"left_on_each_nm2": {"Al(CH3)*": 6.9, "H*": 5.9, "Ir(CO)2*": 3.5, "CO*": 0.41}, "most_limiting_step": "Ir(CO)* → Ir* + CO*, in the dose and purge of Al(CH3)3. Its barrier on the bare face is 0.66 eV. Made ten times faster both ways, it raises the growth a few cycles later from 0.13 to 0.36, the most of 10 tried that pile up no residue. Over the last 20 of 200 more cycles the mean growth is 0.36 with that haste, and 0.13 without. It makes a bare adatom, which real growth may not need."}}, "r²SCAN+rVV10": {"outcomes": {"50 °C": "no growth of IrAl", "75 to 100 °C": "no growth of IrAl, with solid Al2O3 favoured", "125 °C": "self-limited growth, off the film's composition, with solid Al2O3 favoured", "150 °C": "unlimited growth, off the film's composition, with solid AlN favoured", "175 °C": "self-limited growth, off the film's composition, with solid Al2O3 favoured", "200 to 250 °C": "unlimited growth, off the film's composition, with solid C favoured", "275 °C": "unlimited growth, off the film's composition, with solid AlN favoured", "300 to 575 °C": "unlimited growth, off the film's composition, with solid C favoured", "600 °C": "unlimited growth, off the film's composition, with solid C favoured; the co-reactant by itself, from the clean face, goes on depositing its own metal", "625 °C": "unlimited growth, with solid C favoured; the co-reactant by itself, from the clean face, goes on depositing its own metal", "650 °C": "unlimited growth, off the film's composition, with solid C favoured; the co-reactant by itself, from the clean face, goes on depositing its own metal"}, "°C": [100, 150, 200, 250, 300, 350, 400], "Ir in a cycle": [0.016, 1.0, 5.3, 50, 310, 1400, 3400], "Al in a cycle": [0, 0, 0.0059, 0.17, 2.9, 7.5, 8.6], "Ir from the precursor alone, with no sink for its carbon": [0.0056, 0.3, 2.4, 32, 270, 1300, 3400], "Ir from the precursor alone, if its residues can form solids, and its carbon graphite, with no barrier": [0.0056, 0.37, 2.5, 41, 350, 1900, 6300], "atoms from Al(CH3)3 alone, in one dose after a long exposure of the clean face": [0, 0, 0, 0, 0, 0.17, 1.8], "atoms a nm² in a cycle with longer doses of Ir(Me-amd)(CO)2": {"175 °C": {"times as long": [1, 10, 100], "Ir": [2.4, 7.9, 51]}}, "still_changing_in_the_last_cycle": "150 °C", "C left in broken ligands by its first dose": [1.5, 1.1, 2.3, 8.7, 8.5, 8.5, 9.4], "at_100_°C_where_the_cycles_give_no_growth": {"left_on_each_nm2": {"H*": 13, "AlH(CH3)*": 5.5, "Ir(CO)2*": 3.4, "Al(CH3)*": 1.4}, "most_limiting_step": "Ir(CO)* → Ir* + CO*, in the dose and purge of H2. Its barrier on the bare face is 0.62 eV. Made ten times faster both ways, it raises the growth a few cycles later from 0.016 to 0.064, the most of 12 tried that pile up no residue. Over the last 20 of 200 more cycles the mean growth is 0.045 with that haste, and 0.016 without. It makes a bare adatom, which real growth may not need."}}, "optB88-vdW": {"outcomes": {"50 to 100 °C": "no growth of IrAl, with solid Al2O3 favoured", "125 to 425 °C": "unlimited growth, off the film's composition, with solid C favoured", "450 °C": "unlimited growth, with solid C favoured", "475 °C": "unlimited growth, off the film's composition, with solid C favoured", "500 to 650 °C": "unlimited growth, with solid C favoured"}, "°C": [100, 150, 200, 250, 300, 350, 400], "Ir in a cycle": [0.11, 3.9, 24, 300, 390, 460, 540], "Al in a cycle": [0, 0, 0.035, 0.38, 6.0, 15, 80], "Ir from the precursor alone, with no sink for its carbon": [0.024, 1.5, 10, 86, 160, 140, 120], "Ir from the precursor alone, if its residues can form solids, and its carbon graphite, with no barrier": [0.024, 1.6, 14, 150, 580, 1400, 3300], "C left in broken ligands by its first dose": [0.3, 0.036, 0.31, 6.1, 9.7, 10, 11], "at_100_°C_where_the_cycles_give_no_growth": {"left_on_each_nm2": {"Al(CH3)*": 6.9, "H*": 3.8, "Ir(CO)2*": 3.6, "CO*": 0.18}, "most_limiting_step": "Ir(CO)* → Ir* + CO*, in the dose and purge of Al(CH3)3. Its barrier on the bare face is 0.73 eV. Made ten times faster both ways, it raises the growth a few cycles later from 0.11 to 0.36, the most of 7 tried that pile up no residue. Over the last 20 of 200 more cycles the mean growth is 0.36 with that haste, and 0.11 without. It makes a bare adatom, which real growth may not need."}}, "RPBE": {"outcomes": {"50 to 100 °C": "no growth of IrAl", "125 to 475 °C": "unlimited growth, off the film's composition, with solid C favoured", "500 to 550 °C": "unlimited growth, off the film's composition", "575 °C": "unlimited growth", "600 to 650 °C": "unlimited growth, with solid C favoured"}, "°C": [100, 150, 200, 250, 300, 350, 400], "Ir in a cycle": [0.023, 0.48, 3.9, 20, 63, 170, 410], "Al in a cycle": [0, 0, 0, 0, 0.0088, 0.15, 0.91], "Ir from the precursor alone, with no sink for its carbon": [0.02, 0.27, 3.4, 19, 63, 170, 420], "Ir from the precursor alone, if its residues can form solids, and its carbon graphite, with no barrier": [0.02, 0.27, 3.4, 19, 63, 170, 430], "C left in broken ligands by its first dose": [0, 0, 0, 0, 0, 0, 0], "at_100_°C_where_the_cycles_give_no_growth": {"left_on_each_nm2": {"Al(CH3)*": 5.9, "CO*": 4.1, "H*": 0.64, "Ir(CO)2*": 0.24}, "most_limiting_step": "CO* → CO(g), in the dose and purge of Al(CH3)3. Its barrier on the bare face is 1.85 eV. Made ten times faster both ways, it raises the growth a few cycles later from 0.023 to 0.088, the most of 9 tried that pile up no residue. Over the last 20 of 200 more cycles the mean growth is 0.091 with that haste, and 0.023 without."}}, "rev-vdW-DF2, if every adsorbate crowds every other": {"50 to 200 °C": "no growth of IrAl", "225 °C": "growth, off the film's composition, with solid C favoured; the deposit rises steeply with a longer dose of Ir(Me-amd)(CO)2, to several layers", "250 to 650 °C": "unlimited growth, off the film's composition, with solid C favoured"}}, "one_simulated_cycle": {"about": "Cycle 100 of rev-vdW-DF2's simulation at 125 °C, on each nm². Only the largest amounts are given.", "doses": [{"dose": "Ir(Me-amd)(CO)2", "gases_given_off_less_taken_up": {"CO(g)": 1.9, "Ir(Me-amd)(CO)2(g)": -1.1, "CH3NC(CH3)NCH2(g)": 1.1, "H2(g)": 0.82, "HCN(g)": 0.006}, "left_after_its_purge": {"Al(CH3)*": 7.1, "H*": 3.8, "Ir(CO)2*": 3.2, "CN*": 0.47, "CO*": 0.4, "CNH*": 0.082}, "change_in_solids": {"Ir(s)": 0.24}}, {"dose": "Al(CH3)3", "gases_given_off_less_taken_up": {"H2(g)": 0.52, "CO(g)": 0.17}, "left_after_its_purge": {"Al(CH3)*": 7.1, "H*": 2.8, "Ir(CO)2*": 2.7, "CO*": 1.2, "CN*": 0.49, "CNH*": 0.061}, "change_in_solids": {"Ir(s)": 0.5}}, {"dose": "H2", "gases_given_off_less_taken_up": {"H2(g)": -0.77, "CO(g)": 0.14, "C2H4(g)": 0.0053}, "left_after_its_purge": {"Al(CH3)*": 7.1, "H*": 4.2, "Ir(CO)2*": 2.3, "CO*": 1.9, "CN*": 0.44, "CNH*": 0.12}, "change_in_solids": {"Ir(s)": 0.4}}]}, "simulated_window_up_to_400_°C": {"rev-vdW-DF2": "none", "r²SCAN+rVV10": "none", "optB88-vdW": "none", "RPBE": "none", "agreement": "No functional has one.", "rev-vdW-DF2, if every adsorbate crowds every other": "none", "self-limited growth, without the window's other conditions": {"rev-vdW-DF2": "none", "r²SCAN+rVV10": "125 and 175 °C", "optB88-vdW": "none", "RPBE": "none"}}}